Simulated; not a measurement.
{"formula": "NbGe", "space_group": "Cmcm", "property": "Bader charges", "method": {"name": "r²SCAN, with Bader's analysis of the density", "program": "our DFT code", "known_error": "In our tests on over 100 crystals, our DFT code's and VASP's mean charges of an element differed by 0.01 e in the median, and by about 0.3 e at most, in perchlorates, where our DFT code's match a calculation with all the electrons."}, "notes": ["Sites are numbered by element in the order of the structure's list, and are given only where an element's atoms differ by 0.05 e or more.", "A Bader charge is not an oxidation state: in a salt it's usually smaller, and in an alloy it also counts how the atoms share the space.", "Our own script averages the atoms' charges, and gives any maximum of the density on a bond between two like atoms of a non-metal or metalloid to those atoms.", "Electrons between the atoms, as in an electride, count as an atom's unless the density has a maximum there."], "caution": "The crystal's structure or ground state is in some doubt; see the notes after the results.", "values": {"mean_charges_e": {"Nb": 0.85, "Ge": -0.85}, "charges_of_unlike_sites_e": {"Nb1": 0.81, "Nb2": 0.87, "Ge1": -1.12, "Ge2": -0.71}, "mean_basin_volumes_Å3": {"Nb": 15.6, "Ge": 19.0}}, "structure": {"cell": {"a": 3.419, "b": 9.53, "c": 12.744}, "sites": [["Nb", "4c", 0, 0.1221, 0.25], ["Nb", "8f", 0, 0.4351, 0.1101], ["Ge", "4c", 0, 0.8324, 0.25], ["Ge", "8f", 0, 0.1501, 0.0445]], "relaxed_in": "r²SCAN", "starting_structure": "a calculated one from the Alexandria database"}, "ground_state": {"method": "r²SCAN", "program": "our DFT code", "energy_above_hull_meV_per_atom": 74, "magnetic_order": "none"}, "notes_on_the_results": {"notes": ["The remaining notes are on the crystal's structure and ground state.", "Another structure of this formula, one from Alexandria in space group P2_13, lies 5 meV per atom below the crystal."]}, "run_times": {"this_property": ["Our DFT code, r²SCAN single point with Bader charges (12 atoms, 480 k-points): 14 s on 16 vCPUs (AMD EPYC)."]}}